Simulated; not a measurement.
{"formula": "LaZn2Al", "space_group": "Cmcm", "property": "orbital make-up of the electronic states", "method": {"name": "r²SCAN, with Löwdin's projections of the states", "program": "our DFT code", "known_error": "In our tests on 61 crystals, our DFT code and VASP agreed within 0.05 eV on a centre and 1 point on a share nine times in ten, but another choice of orbitals often changes a share by 10 to 60% of itself, and typically moves a centre by 0.1 eV, or by 0.3 for an early metal's d and 0.7 for a metal's p."}, "notes": ["Our DFT code projects the states on free atoms' orbitals, made orthogonal by Löwdin's method, and our own script averages over energy, so counts and shares are approximate.", "A shell's centre is the mean energy of the middle 80% of its filled states, over all its element's atoms, and its marks are the means around their 10% and 90% points. Its count includes its share of the bonds, so a formally empty shell has one too.", "In our tests against measurement (in arXiv:1505.05245 and arXiv:2007.11150), r²SCAN put the d states of Zn and Cd 1.6 to 3.2 eV too high.", "Energies are from the Fermi level, and states are counted down to −12 eV, or −17 for La 5d, Zn 3d and Al 3p. A shell may have gaps between its marks, so its centre is a mean and needn't be a level. Weight in a distant band can pull a mark far out, and the centre too.", "Densities of states are of both spins, and are converged to about 5%, except beside narrow peaks and in dips. Those at the Fermi level are averaged over about 0.1 eV, so beside a steep edge they take in its tail.", "The rest of the states lies in shells that aren't named, such as most elements' outer s, or in no orbital, as between the atoms. Most metals' empty p shells aren't projected on, so their neighbours' counts and shares take in part of that weight.", "The d shell of La is wide enough to take in part of the neighbours' states, so its weight in the filled states and at the Fermi level can be too high.", "The f shell of La is empty in the free atom, so its count is mixed in from other states, and its weight in the filled states and at the Fermi level depends much on the projection."], "structure": {"cell": {"a": 4.628, "b": 10.737, "c": 6.643}, "sites": [["La", "4c", 0, 0.1015, 0.25], ["Zn", "8f", 0, 0.3842, 0.0605], ["Al", "4c", 0, 0.8014, 0.25]], "relaxed_in": "r²SCAN", "starting_structure": "a calculated one from the Alexandria database"}, "values": {"filled_shells": {"La 5d": {"electrons_per_atom": 2.8, "centre_eV": -2.26, "lower_mark_eV": -5.9, "upper_mark_eV": -0.5}, "La 4f": {"electrons_per_atom": 0.2, "centre_eV": -1.54, "lower_mark_eV": -4.7, "upper_mark_eV": -0.3}, "Zn 3d": {"electrons_per_atom": 9.9, "centre_eV": -7.49, "lower_mark_eV": -7.9, "upper_mark_eV": -7.2}, "Al 3p": {"electrons_per_atom": 2.8, "centre_eV": -2.24, "lower_mark_eV": -6.1, "upper_mark_eV": -0.7}}, "states_at_the_fermi_level_per_eV_per_atom": 0.28, "mean_states_per_eV_per_atom_in_ranges_from_the_fermi_level": {"−1.5 to 0 eV": 0.55, "−0.3 to 0 eV": 0.24, "0 to 0.3 eV": 0.33, "0 to 1.5 eV": 0.47}, "shares_at_the_fermi_level_percent": {"La 5d": 53, "Al 3p": 16, "La 4f": 5, "Zn 3d": 1, "the rest": 26}, "states_at_the_fermi_level_per_eV_per_atom_of_its_element": {"La 5d": 0.59, "La 4f": 0.054, "Zn 3d": 0.006, "Al 3p": 0.18}}, "ground_state": {"method": "r²SCAN", "program": "our DFT code", "energy_above_hull_meV_per_atom": 37, "magnetic_order": "none"}, "notes_on_the_results": {"notes": ["Within 1.5 eV of the Fermi level the density of states, per eV and atom and averaged over about 0.1 eV, is highest (0.87) at −0.90 eV. It stays above half of that from −1.78 to −0.53 eV, which reaches beyond those 1.5 eV. Within 1.5 eV of the Fermi level it is lowest (0.20) at −0.25 eV."]}, "run_times": {"this_property": ["Our DFT code, r²SCAN single point with density of states (8 atoms, 486 k-points, 2,560-point k-mesh for the density of states): 27 s on 16 vCPUs (AMD EPYC)."]}}